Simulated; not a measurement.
{"step": "Ru(OH)* → Ru* + OH*", "face": "RuAl(110)", "about": "Part of a network of reactions for the thermal atomic layer deposition of RuAl on itself. The slab was cut from the crystal at rev-vdW-DF2's lattice (a = 2.993 Å), and is 6.3 Å thick, with its lowest 50% of atoms held and Al and Ru outermost. In rev-vdW-DF2 its surface energy is 42% above that of the lowest face that was tried, (100), at chemical potentials midway between those of the film's equilibria with its two neighbouring solids. In rev-vdW-DF2's tests of this slab with Cl, CO and an adatom, a finer k-mesh than the energies' moved an energy of adsorption by up to 0.007 eV (0.4%), a wider cell (where the site was the same) by 0.01 eV (0.6%), and more held layers by 0.05 eV (2.7%), where the percentages are of those energies' mean size. The clean slab has no moment in rev-vdW-DF2, but r²SCAN+rVV10 has a magnetic state that is 1 meV an atom lower, which isn't used.", "method": "Plane-wave PAW DFT in our DFT code. rev-vdW-DF2 made the structures and vibrations, from starts that learned potentials proposed, and r²SCAN+rVV10, optB88-vdW and RPBE are single points on those structures. optB88-vdW is close kin to rev-vdW-DF2, so their agreement shows little, and RPBE has no dispersion, so it binds large fragments too weakly. A star marks what is adsorbed. Each fragment is alone in its cell on a clean face, where a film that grows is crowded and rough. Energies are electronic, with no zero-point energy unless they say so. The slab is Al32Ru32, with its lowest 32 atoms held, in a cell of 1.01 nm² by 22.5 Å, with a dipole correction. Its k-mesh is 2×2 shifted for structures and 3×3 for energies, which are extrapolated from a Gaussian smearing of 0.2 eV. Each energy had a search for lower electronic states. rev-vdW-DF2's also tested for a magnet, and the other methods have spin only where it found one. Wavenumbers are with the slab held still, so by the reduced mass the stretch of a bond to one of its atoms is too low, by up to about half where that atom is much the lighter. Reactants and products are each at their lowest found, and apart, from runs that aren't among those timed here. Atoms count as bonded within 1.22 times the sum of their covalent radii plus 0.1 Å, and hollows of different stacking aren't told apart.", "search": "The learned potential PET-MAD began 18 scans and 40 guesses with the bonds half made, and refined the lowest, which it also tried at 24 other places. Another learned potential climbed from 32 copies of the lowest tops. DFT tried 2 of the lowest paths, and a lower one may exist. Moves between sites and conformers are taken to be faster than the step. One calculator jumped between all these structures, which is the likely cause of any warning on its trajectory's energy.", "known_errors": ["Against 15 barriers of small molecules on Ru, Rh, Ir and NiAl, derived from measurements (three are those of functionals that match molecular beams, one of them RPBE), the mean absolute error was 0.41 eV (46% of the mean size) in rev-vdW-DF2, 0.50 (55%) in r²SCAN+rVV10, 0.35 (39%) in optB88-vdW and 0.16 (18%) in RPBE. On average rev-vdW-DF2 put the 7 from the gas 0.56 eV (77%) too low, the 5 splittings on the surface 0.29 eV (31%) too low and the 3 recombinations 0.28 eV (22%) too high. In rev-vdW-DF2, 29 differences between them of over 0.2 eV (0.87 on average) were 58% off, and 86% had the right sign. So rev-vdW-DF2 missed our pass mark (0.2 eV and 25%, with differences under 50% off and 85% right in sign). RPBE met it. Trends between faces are barely tested. No measured case had a halogen, a precursor or a large ligand, or was on Mo or a silicide.", "In all 26 whole reactions that were checked against tabulated enthalpies (of metal halides, carbonyls and RuO₄), all four methods put the way from the gaseous precursor to the film too far uphill, by a mean 1.6 to 1.9 eV a molecule (47% to 57% of the mean size). Their spread doesn't show this error, and how it's shared among the steps is unknown.", "A random 162 steps were searched again on PET-MAD alone, about three times as hard and from another seed. In rev-vdW-DF2 its top was over 0.1 eV lower (about 14% of a typical barrier) in 24, and that much higher in 11. Only 10 of the lower ones were converged saddles that lead to the products, and those were at most 0.5 eV lower.", "As a test of the program alone, VASP made r²SCAN+rVV10 single points on the same structures for 1099 steps of smaller fragments without spin. Its barriers differed from our DFT code's by a mean 0.004 eV (0.6% of their mean size), and by at most 0.03."], "outcome": "The top is a saddle that was converged on DFT's forces, with a negative curvature along its mode. DFT relaxations from its two sides gave the structures before and after it. Those could stop at 0.05 eV/Å, so either may be a shelf and no true minimum.", "top_above_the_reactants_eV": {"rev-vdW-DF2": 0.55, "r²SCAN+rVV10": 0.53, "optB88-vdW": 0.49, "RPBE": 0.75, "range": "0.26 eV, 45% of their mean size (0.06 eV without RPBE)"}, "reaction_energy_eV": {"rev-vdW-DF2": 0.05, "r²SCAN+rVV10": 0.03, "optB88-vdW": 0.01, "RPBE": 0.36, "range": "0.35 eV, 311% of their mean size (0.04 eV without RPBE)", "signs": "too near zero to tell"}, "rates": {"about": "By transition-state theory, at kT/h over the highest in free energy of the top and the two sides, with no tunnelling, diffusion or count of equivalent paths. Where two fragments meet, a constant is per site, and is to be multiplied by both coverages. The adsorbate's atoms vibrate harmonically on a rigid slab, with imaginary modes and those under 50 cm⁻¹ raised to that, which understates the entropy of what is loosely bound.", "°C": [200, 300, 400], "forward": {"rev-vdW-DF2_zero_point_change_to_the_top_eV": 0.01, "rev-vdW-DF2_prefactor_over_the_top_at_300_°C_per_s": "6.2e+11", "log10_rate_constant_per_s": {"rev-vdW-DF2": [5.9, 6.9, 7.6], "r²SCAN+rVV10": [6.1, 7.1, 7.8], "optB88-vdW": [6.5, 7.4, 8.1], "RPBE": [3.7, 5.1, 6.1], "range": [2.8, 2.3, 2.0], "range_without_RPBE": [0.6, 0.5, 0.5]}}, "backward": {"rev-vdW-DF2_zero_point_change_to_the_top_eV": -0.01, "rev-vdW-DF2_prefactor_over_the_top_at_300_°C_per_s": "5.2e+12", "log10_rate_constant_per_s": {"rev-vdW-DF2": [7.5, 8.4, 9.1], "r²SCAN+rVV10": [7.5, 8.5, 9.1], "optB88-vdW": [7.7, 8.6, 9.2], "RPBE": [8.6, 9.4, 9.9], "range": [1.1, 1.0, 0.8], "range_without_RPBE": [0.2, 0.2, 0.1]}}}, "in_rev-vdW-DF2": {"apart": {"Ru(OH)*": "Ru to 2 Al and 2 Ru", "Ru*": "Ru to 2 Al and 2 Ru", "OH*": "O to 2 Al"}, "along_the_path": {"before": {"eV_against_the_top_on_the_structures_mesh": -0.25, "parting_Ru1–O2_Å": 2.06, "bonded": "Ru to 2 Al and 2 Ru; O to 1 Al"}, "top": {"eV_against_the_top_on_the_structures_mesh": 0.0, "parting_Ru1–O2_Å": 2.58, "bonded": "Ru to 2 Al and 2 Ru; O to 1 Al"}, "after": {"eV_against_the_top_on_the_structures_mesh": -0.2, "parting_Ru1–O2_Å": 3.37, "bonded": "Ru to 2 Al and 2 Ru; O to 1 Al and 1 Ru"}}, "at_the_top": {"bonds_to_the_slab_Å": {"Ru1–Ru(s)": [2.32, 2.34], "Ru1–Al(s)": [2.54, 2.62], "O2–Al(s)": [1.84]}, "own_bonds_Å": {"O2–H3": 0.98}, "bader_charge_e": -1.31, "bader_charges_e": {"Ru1": -0.54, "O2": -1.3, "H3": 0.54}, "work_function_eV": {"clean": 4.91, "with_it": 4.56}, "d_band_centre_of_the_bonded_atoms_when_clean_eV": -0.83, "largest_move_of_a_slab_atom_Å": 0.19, "wavenumbers_cm-1": "154i 90 106 139 204 452 493 621 3614", "structure_Å": "Ru1 0.00 0.00 1.53; O2 -1.75 1.86 1.89; H3 -2.50 1.70 2.50; Al(s) -1.85 1.24 0.16; Al(s) 1.72 -1.27 0.15; Ru(s) 0.92 1.35 -0.12; Ru(s) -1.02 -1.36 -0.08"}}, "run_times": ["a search for a fragment's poses with the learned potential PET-MAD (67 atoms): 150 s on 16 vCPUs (AMD EPYC).", "a search for a step's saddles with the learned potential PET-MAD (67 atoms): 527 s on 16 vCPUs (Intel Xeon).", "rev-vdW-DF2 search for a saddle and its ends in our DFT code, with the learned potential PET-MAD choosing the steps, 2 runs (67 atoms): 234 to 313 s each on 16 vCPUs (AMD EPYC, Intel Xeon).", "rev-vdW-DF2 relaxation of a slab in our DFT code (64 atoms): 22 s on 16 vCPUs (AMD EPYC).", "rev-vdW-DF2 single point on a slab in our DFT code, with a search for lower electronic states, 3 runs (64 to 67 atoms): 40 to 566 s each on 16 vCPUs (Intel Xeon).", "r²SCAN+rVV10 single point on a slab in our DFT code, with a search for lower electronic states, 2 runs (64 to 67 atoms): 60 to 93 s each on 16 vCPUs (AMD EPYC).", "optB88-vdW single point on a slab in our DFT code, with a search for lower electronic states, 2 runs (64 to 67 atoms): 46 to 61 s each on 16 vCPUs (Intel Xeon).", "RPBE single point on a slab in our DFT code, with a search for lower electronic states, 2 runs (64 to 67 atoms): 20 to 22 s each on 16 vCPUs (AMD EPYC, Intel Xeon).", "searches for saddles and their ends with a learned potential, and not DFT (67 atoms): 6 s on one shared H100.", "rev-vdW-DF2 force constants of an adsorbate by finite differences in our DFT code (67 atoms): 197 s on 16 vCPUs (AMD EPYC)."]}